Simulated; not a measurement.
{"title": "The residual resistivity of Al3Zr (D023) with a long-range order of 0.90", "composition, at.%": {"Zr": 25.0, "Al": 75.0}, "the perfect crystal": "Al3Zr (D023), I4/mmm (139)", "series": ["The residual resistivity of Al3Zr (D023) as it loses its order", "The residual resistivity of aluminides with a long-range order of about 0.9"], "method": "The Kubo–Greenwood formula, summed by our own script on the levels and velocities of plane-wave PAW DFT in VASP 6.6.1, in r²SCAN, PBEsol and LDA, all on structures that PBEsol relaxed at 400 eV on 2×2×2 k-points. Each method has one self-consistent run on each cell, on 8 other inequivalent k-points, at 400 eV, with a Gaussian smearing of 0.1 eV and the PBE PAW datasets Al and Zr_sv. The runs have no spin, and no moments were tried. A periodic cell conducts perfectly by itself, so each one's conductivity, as a mean over directions, was summed with an added scattering rate η of 0.1 to 0.5 eV (a Lorentzian's half width), and fitted to 1/(ρ + aη) + cη. The result is the cells' mean ρ, and the extrapolation is our own. The atoms are at rest, so it leaves out phonons, as well as grain boundaries, surfaces, spin–orbit coupling and localisation beyond the cell.", "structures found by": "Three supercells of different shapes each had 52 Zr and 156 Al sites. In each, 4 random atoms of each element swapped places. The long-range order is 1 less the shares of each element's sites that hold the other, so that 0 is random. Each cell was shaken and relaxed on the learned potential PET-MAD, and PBEsol then relaxed its atoms and its cell. The disorder is frozen in, and wasn't annealed. We didn't calculate whether the crystal would hold so much, or would hold it in this form, so a real film may instead have other defects, clusters or a second phase.", "our tests": "We compared about 680 of our results with about 3 defects for each 100 sites, in PBEsol, with the dilute limit by another method and program, which they needn't match exactly. In hosts with ample carriers, about 530 defects with no spin gave a median of 0.99 times that limit, with four fifths between 0.78 and 1.22 times, and all between 0.3 and 2.5. Another 70 weak scatterers, whose limit is under 5 µΩ·cm, gave 0.8 to 2.3 times, and 34 that were run with spin 0.2 to 1.9. In semimetals and other hosts with few carriers, 46 gave 0.1 to 3.3 times. That leaves out the cases that we call unresolved and ten whose guests lay in another place, and no larger amount was compared. The functionals share these errors, so their spread is no bound on them.", "lab check": "This method narrowly passed its lab check on crystals. r²SCAN (or PBEsol, for three with moments) was off by a factor of 1.32 on average, where our limit for passing is 1.35, against the measured residual resistivities of 21 crystals with 2 to 26% of vacancies or solutes. It gave 0.6 to 1.3 times the measured value, but 3.5 times for one nitride whose perfect crystal is unstable. It put in the right order all ten pairs that differ only in amount, and whose measured values differ by over 20%. None had interstitials or exchanged atoms, and none was of NiAl, TiN, Ru, Mo, Rh or Ir.", "results": {"r²SCAN": {"the residual resistivity, in µΩ·cm": 119, "the same from each cell alone, µΩ·cm": [114, 115, 127], "the same from η of 0.2 to 0.6 eV, µΩ·cm": 123, "the same for the perfect crystal, which should give zero, µΩ·cm": 1.9, "states at the Fermi level, per eV and atom": 0.31, "the perfect crystal's states there": 0.24, "energy over the perfect crystal, eV per atom": 0.073}, "PBEsol": {"the residual resistivity, in µΩ·cm": 120, "the same from each cell alone, µΩ·cm": [114, 117, 128], "the same from η of 0.2 to 0.6 eV, µΩ·cm": 125, "the same for the perfect crystal, which should give zero, µΩ·cm": 2.5, "states at the Fermi level, per eV and atom": 0.33, "the perfect crystal's states there": 0.26, "energy over the perfect crystal, eV per atom": 0.068}, "LDA": {"the residual resistivity, in µΩ·cm": 121, "the same from each cell alone, µΩ·cm": [115, 118, 129], "the same from η of 0.2 to 0.6 eV, µΩ·cm": 126, "the same for the perfect crystal, which should give zero, µΩ·cm": 2.5, "states at the Fermi level, per eV and atom": 0.33, "the perfect crystal's states there": 0.26, "energy over the perfect crystal, eV per atom": 0.07}}, "the methods' range, as % of their mean": 2, "each element's rough share of the states at the Fermi level within the atoms' spheres, in r²SCAN, %": {"Zr": 74, "Al": 26}, "the relaxed cells, in PBEsol": {"density, g/cm³": 4.15, "the perfect crystal's density, g/cm³": 4.19, "swelling over the perfect crystal with as many sites, % by volume (unsure by 0.5 points or more)": 1.0, "the largest principal strain of any cell against the perfect crystal, at equal volumes, % (unsure by up to 2 points)": 1.1, "rms move of the atoms from their sites, Å": 0.06, "shortest and typical distance from an atom of the first element to the nearest of the second, Å": {"Zr–Zr": [2.9, 3.95], "Zr–Al": [2.74, 2.82], "Al–Al": [2.72, 2.81]}}, "the first cell": {"vectors, Å": [[-8.035, -12.044, -0.009], [12.037, -8.019, -0.011], [-0.005, 0.016, 17.102]], "atoms, Å": [["Al", -0.02, -16.06, 2.26], ["Al", 1.92, -16.06, 0.05], ["Al", -0.01, -14.1, 0.06], ["Al", 2.02, -16.04, 4.27], ["Al", -0.03, -14.08, 4.24], ["Al", 0.03, -16.11, 6.37], ["Al", 0.01, -16.06, 10.66], ["Al", 2.0, -18.12, 6.27], ["Al", 3.93, -18.06, 8.47], ["Al", 2.0, -16.13, 8.48], ["Al", 4.01, -18.03, 12.81], ["Al", 2.01, -16.04, 12.82], ["Al", 1.99, -18.02, 14.98], ["Al", 1.96, -18.04, 2.15], ["Al", 6.0, -16.08, 0.03], ["Al", 3.99, -14.04, 0.0], ["Al", 6.02, -15.96, 4.28], ["Al", 4.04, -14.0, 4.26], ["Al", 4.0, -16.09, 6.4], ["Al", 4.0, -16.05, 10.66], ["Al", -1.98, -12.05, 0.03], ["Al", -4.05, -10.03, 0.05], ["Al", -2.08, -12.05, 4.25], ["Al", -3.96, -10.01, 4.27], ["Al", -4.01, -12.06, 6.39], ["Al", -4.02, -12.02, 10.65], ["Al", 0.01, -14.02, 8.47], ["Al", -1.98, -12.04, 8.46], ["Al", 0.03, -14.06, 12.8], ["Al", -1.99, -14.03, 14.98], ["Al", -1.97, -14.1, 2.11], ["Al", 1.98, -12.03, 0.0], ["Al", 0.01, -10.02, -0.01], ["Al", 2.08, -12.01, 4.23], ["Al", 0.0, -9.93, 4.25], ["Al", 0.0, -12.04, 10.64], ["Al", 4.01, -14.05, 8.52], ["Al", 1.99, -12.04, 8.49], ["Al", 3.99, -14.04, 12.8], ["Al", 1.97, -12.05, 12.79], ["Al", 1.98, -14.06, 14.96], ["Al", 1.95, -14.05, 2.13], ["Al", 5.98, -11.98, 17.07], ["Al", 4.0, -9.94, 17.04], ["Al", 6.02, -12.01, 4.26], ["Al", 4.03, -10.01, 4.27], ["Al", 4.02, -12.02, 6.4], ["Al", 4.01, -12.05, 10.67], ["Al", -4.01, -6.0, 8.56], ["Al", 6.04, -12.02, 8.55], ["Al", 7.99, -14.05, 12.82], ["Al", 6.0, -12.06, 12.81], ["Al", 5.99, -14.03, 14.95], ["Al", 6.0, -14.02, 2.13], ["Al", -2.03, -4.0, 17.09], ["Al", 7.99, -9.99, 17.07], ["Al", -2.01, -4.01, 4.26], ["Al", 8.0, -10.04, 4.27], ["Al", 8.02, -12.02, 6.41], ["Al", 8.03, -12.0, 10.67], ["Al", -4.05, -10.05, 8.53], ["Al", 5.99, -16.07, 8.51], ["Al", -4.08, -9.99, 12.82], ["Al", 5.99, -16.04, 12.82], ["Al", -6.05, -10.01, 14.98], ["Al", -2.02, -8.01, 0.0], ["Al", 7.99, -14.0, 17.07], ["Al", -2.01, -7.96, 4.27], ["Al", 8.04, -13.99, 4.26], ["Al", -4.03, -7.98, 6.4], ["Al", -4.06, -8.04, 10.69], ["Al", 0.0, -10.07, 8.5], ["Al", -2.01, -8.02, 8.54], ["Al", 0.03, -9.98, 12.8], ["Al", -2.06, -8.07, 12.85], ["Al", -2.04, -10.03, 14.99], ["Al", -2.04, -10.01, 2.14], ["Al", 2.06, -8.0, 17.05], ["Al", 0.0, -6.01, 17.09], ["Al", 2.01, -7.99, 4.27], ["Al", 0.0, -6.0, 4.27], ["Al", -0.01, -8.01, 6.39], ["Al", 0.02, -8.03, 10.67], ["Al", 4.03, -10.02, 8.55], ["Al", 2.0, -8.02, 8.55], ["Al", 4.0, -10.09, 12.81], ["Al", 2.01, -8.07, 12.81], ["Al", 2.04, -9.98, 14.96], ["Al", 2.02, -9.99, 2.12], ["Al", 4.03, -8.01, 14.81], ["Al", 5.95, -7.99, 17.04], ["Al", 4.02, -6.06, 17.05], ["Al", 6.0, -8.03, 4.27], ["Al", 4.0, -6.03, 4.27], ["Al", 4.03, -8.0, 6.42], ["Al", 4.03, -8.02, 10.71], ["Al", 8.1, -10.02, 8.59], ["Al", 6.06, -8.02, 8.55], ["Al", 7.96, -10.03, 12.83], ["Al", 6.07, -7.98, 12.81], ["Al", 5.96, -9.98, 14.95], ["Al", 5.99, -10.01, 2.1], ["Al", 10.01, -8.0, 0.0], ["Al", 8.01, -5.97, 0.04], ["Al", 10.01, -8.11, 4.26], ["Al", 7.97, -6.07, 4.27], ["Al", 8.05, -8.03, 6.42], ["Al", 8.05, -8.01, 10.68], ["Al", 10.02, -9.96, 10.8], ["Al", -0.08, -1.99, 8.58], ["Al", 10.03, -8.01, 8.53], ["Al", 0.04, -1.98, 12.81], ["Al", 10.03, -7.94, 12.84], ["Al", 10.01, -10.0, 14.92], ["Al", 10.01, -10.06, 2.11], ["Al", -0.02, -5.99, 8.56], ["Al", -2.02, -3.95, 8.61], ["Al", -2.07, -4.02, 12.82], ["Al", -2.03, -6.0, 14.94], ["Al", -2.0, -5.99, 2.13], ["Al", 2.02, -4.02, 17.08], ["Al", -0.01, -2.0, 17.09], ["Al", 2.0, -4.03, 4.27], ["Al", 0.0, -2.05, 4.27], ["Al", -0.01, -4.0, 6.42], ["Al", -0.03, -3.98, 10.67], ["Al", 4.01, -6.01, 8.55], ["Al", 1.98, -3.99, 8.56], ["Al", 4.03, -5.93, 12.83], ["Al", 2.04, -3.95, 12.82], ["Al", 2.03, -6.02, 14.98], ["Al", 2.01, -6.04, 2.12], ["Al", -1.94, -16.07, 0.04], ["Al", -4.0, -14.07, 0.0], ["Al", 5.95, -4.04, 4.27], ["Al", -4.04, -14.09, 4.26], ["Al", 3.98, -4.03, 6.41], ["Al", 4.01, -3.99, 10.69], ["Al", 8.1, -6.03, 8.51], ["Al", 6.04, -4.02, 8.55], ["Al", 8.02, -5.97, 12.83], ["Al", -2.0, -16.01, 12.83], ["Al", 6.01, -6.01, 14.99], ["Al", 6.03, -6.0, 2.11], ["Al", -6.03, -12.02, 0.03], ["Al", 4.01, -18.05, 0.05], ["Al", -6.04, -12.13, 4.28], ["Al", 3.97, -18.09, 4.28], ["Al", 11.99, -8.03, 6.41], ["Al", 12.0, -8.01, 10.65], ["Al", -4.03, -14.03, 8.52], ["Al", -6.08, -12.02, 8.52], ["Al", -4.05, -14.06, 12.81], ["Al", -6.01, -12.01, 12.79], ["Al", 2.0, -1.98, 14.96], ["Al", 2.0, -2.01, 2.14], ["Zr", 0.0, -16.05, 15.05], ["Zr", 2.0, -18.03, 10.6], ["Zr", 3.96, -16.0, 2.05], ["Zr", 4.0, -16.02, 15.08], ["Zr", -3.95, -12.12, 2.03], ["Zr", -4.04, -12.04, 15.1], ["Zr", -2.01, -14.06, 10.52], ["Zr", -2.07, -14.13, 6.48], ["Zr", -2.02, -12.0, 12.81], ["Zr", -0.01, -11.99, 2.1], ["Zr", 0.02, -12.02, 15.07], ["Zr", 0.0, -12.02, 6.19], ["Zr", 2.02, -14.06, 10.53], ["Zr", 2.05, -14.09, 6.48], ["Zr", 4.0, -12.02, 2.02], ["Zr", 3.97, -12.06, 15.06], ["Zr", 6.0, -14.06, 10.55], ["Zr", 6.03, -14.02, 6.52], ["Zr", 8.0, -12.01, 1.98], ["Zr", 7.98, -12.0, 15.05], ["Zr", -6.05, -10.02, 10.56], ["Zr", -6.01, -10.06, 6.44], ["Zr", -6.02, -10.04, 2.32], ["Zr", -3.97, -7.93, 2.02], ["Zr", -4.05, -8.01, 15.1], ["Zr", -2.03, -10.01, 10.52], ["Zr", -2.09, -9.95, 6.49], ["Zr", -0.01, -8.03, 2.04], ["Zr", -0.04, -8.03, 15.1], ["Zr", 2.05, -10.04, 10.55], ["Zr", 2.08, -9.95, 6.52], ["Zr", 4.01, -8.01, 2.04], ["Zr", 6.01, -10.01, 10.58], ["Zr", 6.02, -10.03, 6.52], ["Zr", 8.02, -8.04, 2.04], ["Zr", 8.04, -8.0, 15.04], ["Zr", 10.02, -10.07, 6.48], ["Zr", -2.05, -6.05, 10.57], ["Zr", -2.0, -6.0, 6.52], ["Zr", 0.01, -6.01, 12.82], ["Zr", 0.02, -4.03, 2.0], ["Zr", -0.02, -3.95, 15.07], ["Zr", 2.05, -6.01, 10.57], ["Zr", 1.99, -6.01, 6.54], ["Zr", 3.98, -4.03, 2.01], ["Zr", 4.03, -3.98, 15.09], ["Zr", 6.01, -6.0, 10.59], ["Zr", 6.02, -6.02, 6.52], ["Zr", 11.96, -8.1, 2.04], ["Zr", 12.01, -7.99, 15.06], ["Zr", 2.0, -1.96, 10.54], ["Zr", 2.0, -2.0, 6.52]]}, "run_times": ["relaxations with the learned potential PET-MAD, and not DFT, 4 runs (208 atoms): 35 to 43 s each on 4 vCPUs (AMD EPYC).", "PBEsol relaxation, in VASP, 4 runs (208 atoms): 794 to 2,208 s each on 32 vCPUs (AMD EPYC, Intel Xeon).", "r²SCAN single point with optical matrix elements, in VASP, 6 runs (208 atoms): 1,981 to 4,740 s each on 32 vCPUs (AMD EPYC).", "PBEsol single point with optical matrix elements, in VASP, 6 runs (208 atoms): 833 to 2,304 s each on 32 vCPUs (AMD EPYC).", "LDA single point with optical matrix elements, in VASP, 6 runs (208 atoms): 913 to 1,327 s each on 32 vCPUs (AMD EPYC)."]}